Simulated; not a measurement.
{"formula": "Li5Ca7Sn11", "space_group": "Cmcm", "property": "electric field gradients and quadrupole couplings", "method": {"name": "r²SCAN", "program": "dft", "known_error": "In our tests on 74 crystals, 83 quadrupole couplings of various elements lay typically 10% from the measured ones, and within 25% four times in five, though small ones can be far off."}, "notes": ["The gradients are for atoms at rest. Vzz is the tensor's principal value of largest size. A coupling is the size of eQVzz/h, for the isotope's tabulated quadrupole moment Q (Stone, IAEA, INDC(NDS)-0833, 2021). A site's number counts its element's sites in the structure's order.", "Spin–orbit coupling is left out, which can move the gradients at and beside Sn. In our tests it moved some heavy elements' by next to nothing, and Bi's in Bi₂Se₃ by over half."], "caution": "Some of these results are doubtful; see the notes after them.", "values": {"sites": {"Li1": {"Vzz_1e21_V_per_m2": 0.07, "asymmetry": 0.07, "Vzz_axis": "along c", "isotope": "7Li", "quadrupole_coupling_size_MHz": 0.07, "highest_NQR_line_MHz": 0.035}, "Li2": {"Vzz_1e21_V_per_m2": -0.03}, "Li3": {"Vzz_1e21_V_per_m2": 0.1, "asymmetry": 0.02, "Vzz_axis": "at 67° to its shortest bond (to Sn)", "isotope": "7Li", "quadrupole_coupling_size_MHz": 0.094, "highest_NQR_line_MHz": 0.047}, "Ca1": {"Vzz_1e21_V_per_m2": 0.7, "asymmetry": 0.27, "isotope": "43Ca", "quadrupole_coupling_size_MHz": 0.688, "highest_NQR_line_MHz": 0.146}, "Ca2": {"Vzz_1e21_V_per_m2": -1.36, "asymmetry": 0.63, "isotope": "43Ca", "quadrupole_coupling_size_MHz": 1.34, "highest_NQR_line_MHz": 0.275}, "Ca3": {"Vzz_1e21_V_per_m2": 1.65, "asymmetry": 0.1, "isotope": "43Ca", "quadrupole_coupling_size_MHz": 1.63, "highest_NQR_line_MHz": 0.349}, "Ca4": {"Vzz_1e21_V_per_m2": -1.04, "asymmetry": 0.11, "isotope": "43Ca", "quadrupole_coupling_size_MHz": 1.03, "highest_NQR_line_MHz": 0.221}, "Sn1": {"Vzz_1e21_V_per_m2": 13.9, "asymmetry": 0.63}, "Sn2": {"Vzz_1e21_V_per_m2": 12.3, "asymmetry": 0.57}, "Sn3": {"Vzz_1e21_V_per_m2": 11.5, "asymmetry": 0.24}, "Sn4": {"Vzz_1e21_V_per_m2": 17.0, "asymmetry": 0.64}, "Sn5": {"Vzz_1e21_V_per_m2": 12.3, "asymmetry": 0.54}, "Sn6": {"Vzz_1e21_V_per_m2": -12.7, "asymmetry": 0.55}}}, "structure": {"cell": {"a": 4.621, "b": 17.148, "c": 31.79}, "sites": [["Li", "4c", 0, 0.1676, 0.25], ["Li", "8f", 0, 0.2035, 0.5299], ["Li", "8f", 0, 0.2903, 0.6159], ["Ca", "4c", 0, 0.3603, 0.25], ["Ca", "8f", 0, 0.3954, 0.1024], ["Ca", "8f", 0, 0.3993, 0.5278], ["Ca", "8f", 0, 0.4463, 0.6827], ["Sn", "4c", 0, 0.9996, 0.25], ["Sn", "8f", 0, 0.0401, 0.5397], ["Sn", "8f", 0, 0.0787, 0.1064], ["Sn", "8f", 0, 0.0995, 0.6759], ["Sn", "8f", 0, 0.2248, 0.0604], ["Sn", "8f", 0, 0.2594, 0.7056]], "relaxed_in": "r²SCAN", "starting_structure": "a measured one from the Crystallography Open Database"}, "ground_state": {"method": "r²SCAN", "program": "dft", "energy_above_hull_meV_per_atom": 37, "magnetic_order": "none"}, "notes_on_the_results": {"notes": ["At Ca1, Ca2, Ca3, Ca4, Sn1, Sn2, Sn3, Sn4, Sn5 and Sn6, a coarser mesh of k-points may change the gradient by up to a quarter, or by 0.04 × 10²¹ V/m² where it is small.", "At Li2 the asymmetry comes out as 0.37, with Vzz towards a neighbouring Li, and 7Li's coupling and highest NQR line as 0.032 and 0.016 MHz. Only Vzz is given as a value, and it shows only that the gradient is near zero, since in a metal so small a one may be mostly the k-mesh's noise."]}, "run_times": {"this_property": ["r²SCAN single point with electric field gradients, 2 runs (46 atoms): 54 s (48 k-points) and 1.7 min (90 k-points) on 16 vCPUs (Intel Xeon)."]}}